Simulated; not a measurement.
{"formula": "SrF2", "space_group": "Fm-3m", "property": "quasiparticle band gap", "method": {"name": "G₀W₀ from r²SCAN, without phonons or spin–orbit coupling, but for the values that name the coupling", "program": "dft", "known_error": "In our tests on 11 crystals to which it gave over 7 eV, G₀W₀ from r²SCAN missed the measured band gap by 0.45 eV on average and by up to 0.9, and was too wide in all five oxides and too narrow in three of four fluorides."}, "notes": ["For the gap with spin–orbit coupling, each band edge is moved as the coupling moves it in r²SCAN.", "Excitons absorb light below this gap: in our calculations on halides by 0.1 eV in a network with a narrow gap, as in PbI₂, and by 0.5 to 2.3 eV where the gap is wide or the complexes are separate, as in NaCl, LiF and Cs₂TiBr₆.", "The DFT code gives the quasiparticle levels, and our own scripts extrapolate them in plane waves and k-points and interpolate them onto a denser mesh of k-points."], "structure": {"cell": {"a": 5.791}, "sites": [["Sr", "4a", 0, 0, 0], ["F", "8c", 0.25, 0.25, 0.25]], "relaxed_in": "r²SCAN", "starting_structure": "a measured one from the Crystallography Open Database"}, "values": {"band_gap_eV": 11.09, "gap_type": "indirect", "valence_top_at": "X", "conduction_bottom_at": "Γ", "least_direct_gap_eV": 11.2, "least_direct_gap_at": "Γ", "numerical_error_eV": 0.09, "quasiparticle_weight_at_valence_top": 0.81, "quasiparticle_weight_at_conduction_bottom": 0.9, "gap_between_the_same_states_in_r²SCAN_eV": 7.6, "gap_between_the_same_states_with_bare_exchange_eV": 18.7, "band_gap_with_spin_orbit_eV": 11.09, "gap_type_with_spin_orbit": "indirect, but nearly direct", "least_direct_gap_with_spin_orbit_eV": 11.17}, "ground_state": {"method": "r²SCAN", "program": "dft", "energy_above_hull_meV_per_atom": 0, "band_gap_eV": 7.6, "magnetic_order": "none"}, "notes_on_the_results": {"notes": ["On 128 k-points, with the screening and the empty bands cut off at 100 eV, G₀W₀'s gap is an unconverged 10.29 eV. Extrapolating the mesh, from 64 and 128 points, changes that by −0.01 eV. Extrapolating the basis, by runs with harder PAW files and cutoffs of up to 600 eV on a coarser mesh, changes it by +0.81 eV. The numerical error is about ±0.09 eV, mostly from the basis.", "Spin–orbit coupling changes r²SCAN's gap by under 0.02 eV."]}, "run_times": {"this_property": ["G₀W₀@r²SCAN quasiparticle energies with their ground state, 6 runs (3 atoms): from 5 s (2×2×2 k-mesh, 122 bands, 100 eV screening cutoff) to 37 s (2×2×2 k-mesh, 1,632 bands, 600 eV screening cutoff) on 4 vCPUs (AMD EPYC), summing to 74 s.", "r²SCAN+SOC single point with band energies (3 atoms, 6×6×6 k-mesh, with a search for the band edges over many further k-points): 5 s on 4 vCPUs (AMD EPYC).", "Together these used 5.3 vCPU-minutes."]}}